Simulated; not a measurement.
{"formula": "Cs2TlTiCl6", "space_group": "P-1", "property": "refractive index and optical absorption", "method": {"name": "r²SCAN+U+rVV10 by independent particles, moved to HSE06's gap, without excitons, local fields, phonons or spin–orbit coupling", "program": "dft", "known_error": "We have no test on magnets, and in our tests on 54 other crystals with direct gaps over 1.2 eV, it missed the refractive index measured below the gap by 3% on average."}, "notes": ["In a magnet one shift for all transitions is crude, and those within an ion's own shell, which colour many such crystals, are missing. If p, d or f levels of Tl form a band edge, spin–orbit coupling mixes them, which can brighten a weak or forbidden transition, though not one that parity forbids, and can shrink the spread between polarisations.", "The onsets share the error of HSE06's gap. In our tests on 44 magnetic insulators of 3d metals, HSE06 missed the measured gap, mostly an edge of absorption, by 0.7 eV on average, and was usually too wide.", "Coordinates of k are in the reciprocal axes of the conventional cell.", "The remaining notes are on the crystal's structure and ground state.", "In our tests on five chlorides and bromides, the gap in r²SCAN with a U was up to 1.5 eV too narrow.", "r²SCAN+U+rVV10 can choose the wrong magnetic order, or give one to a crystal that really has none.", "A U can give moments to a compound with one d electron that really has none, as it does the metal SrVO₃, and VO₂, whose ions really pair.", "With a U, an order of the d orbitals can distort a crystal far more than it really does."], "caution": "Some of these results are doubtful; see the notes after them.", "structure": {"cell": {"a": 7.442, "b": 7.52, "c": 7.632, "alpha": 62.62, "beta": 62.09, "gamma": 61.87}, "sites": [["Cs", "2i", 0.2478, 0.2546, 0.2482], ["Tl", "1a", 0, 0, 0], ["Ti", "1h", 0.5, 0.5, 0.5], ["Cl", "2i", 0.2356, 0.7292, 0.3187], ["Cl", "2i", 0.2785, 0.6708, 0.7748], ["Cl", "2i", 0.3177, 0.2376, 0.6957]], "relaxed_in": "r²SCAN+U+rVV10 (U = 1.4 eV on Ti)", "starting_structure": "a calculated one from the Alexandria database"}, "values": {"refractive_index_at_long_wavelengths": 1.8, "electronic_permittivity": 3.25, "refractive_index_at_589_nm": 1.85, "refractive_index_at_589_nm_by_polarisation": {"at 28° from c": 1.84, "at 37° from a": 1.85, "at 57° from b": 1.86}, "birefringence_at_long_wavelengths": 0.015, "birefringence_at_589_nm": 0.015, "abbe_number": null, "onset_of_direct_absorption_at_1_per_μm_eV": 2.92, "onset_above_band_gap_eV": 0.25, "onset_of_direct_absorption_at_10_per_μm_eV": 4.81, "direct_absorption_at_589_nm_per_μm": 0, "efficiency_of_an_ideal_solar_cell_0.5_μm_thick_by_direct_absorption_percent": 1.4}, "ground_state": {"method": "r²SCAN+U+rVV10", "program": "dft", "energy_above_hull_meV_per_atom": 13, "magnetic_order": "ferromagnetic", "kind_of_order_is_decided_in_this_method": false}, "notes_on_the_results": {"notes": ["Every transition is moved up by 0.98 eV, which makes the least direct gap 2.73 eV, as in HSE06. The band gap in HSE06 is 2.67 eV, and without phonons nothing is absorbed between the two.", "The transition across r²SCAN+U+rVV10's least direct gap, at the zone-boundary point k = (0, 0, 0.5), is forbidden or nearly so: its Kane energy 2|p|²/m is under 0.01 eV. The first transition at that point whose mean Kane energy is 1 eV or more lies 1.98 eV higher.", "Some polarisation reaches 1 per μm at 2.89 eV, but from 3.00 to 3.79 eV none does, and only at 4.03 eV do they all. The first polarisation lies at 41° from b and the last at 46° from c, 82° apart. In between, the strongest absorption falls back to 0.00 per μm, at 3.15 eV.", "Up to 10 eV, the mean ε₂, smoothed by 0.1 eV, has peaks of 0.39 at 4.1 eV, 3.5 at 5.6 eV and 3.1 at 7.8 eV.", "The mean index rises by 0.0372 from 656 to 486 nm, for an Abbe number of 22.8, which doesn't count, since the crystal absorbs at or near those wavelengths.", "Sunlight (AM1.5G) offers 4.3 mA/cm² above the band gap of 2.67 eV, of which a film 500 nm thick on a mirror, with no reflection at its front, absorbs 0.7 by direct transitions. With only the radiative loss of a perfect absorber with that gap, a film's efficiency would be 1.4%.", "A weaker band lies below the main absorption, and the onset at 1 per μm may be either's.", "The remaining notes are on the crystal's structure and ground state.", "The crystal's relaxation began in space group Fm-3m with 10 atoms in the primitive cell, and didn't keep that symmetry.", "The magnetic order is undecided, since the lowest states are too close to rank with confidence. The spins lie 7.4 Å or more apart and hardly couple, so they would be paramagnetic at all but the lowest temperatures.", "The gap depends on the order: in r²SCAN+U+rVV10 and on the same k-points, another state, with opposed spins and no net moment, has a gap that is 0.09 eV wider."]}, "run_times": {"this_property": ["HSE06 single point with band energies (10 atoms, 3×3×3 k-mesh, bands at 7 k-points, spin-polarised): 36 s on 16 vCPUs (Intel Xeon).", "r²SCAN+U+rVV10 single point with independent-particle optics (10 atoms, 144 k-points, 72-point k-mesh for the optics, 104 bands, k·p interpolation between the k-points, spin-polarised): 60 s on 16 vCPUs (Intel Xeon).", "r²SCAN+U+rVV10 single point with independent-particle optics (10 atoms, 144 k-points, 1 k-point for the optics, 25 empty bands, spin-polarised): 74 s on 16 vCPUs (Intel Xeon).", "Together these used 45 vCPU-minutes."]}}